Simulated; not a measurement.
{"formula": "YIrPtSi2", "space_group": "P4/nmm", "property": "optical response and colour of a metal", "method": {"name": "r²SCAN", "program": "dft", "known_error": "In our tests on 21 metals, its reflectance near 633 nm missed the measured one by 4 percentage points in the median, but by 19 to 28 in copper, TiN and AuAl₂, and in an earlier test by 38 in VN."}, "notes": ["The spectrum is that of independent particles, without local fields or spin–orbit coupling. The free electrons' damping isn't calculated, but taken as 0.1 eV. The transitions between bands are smeared by 0.1 eV, and their lifetimes, which would smooth peaks and dips, are left out.", "A reflectance is a flat surface's at normal incidence, and the colour is that of its mirror reflection in daylight. They and ε are means over polarisations. The film is free-standing and has that mean ε, and the sunlight is AM1.5G. The sphere is far smaller than the wavelength, and a value for a range is a mean over photon energy. The dip is the lowest clear local minimum from 390 to 750 nm, and its place is only rough.", "The lowest plasmon is taken as the first energy at which ε₁ rises through zero with an ε₂ under 2, or under 5 if that zero is sharp. The strongest peak of energy loss can lie far higher. Over 8 eV ε₁ often grazes zero, so the plasmon can be many eV wide, and another zero could have counted. Its energy hasn't been tested against measurement."], "structure": {"origin_choice": 2, "cell": {"a": 4.112, "c": 9.918}, "sites": [["Y", "2c", 0.25, 0.25, 0.2517], ["Ir", "2a", 0.75, 0.25, 0], ["Pt", "2c", 0.25, 0.25, 0.6294], ["Si", "2b", 0.75, 0.25, 0.5], ["Si", "2c", 0.25, 0.25, 0.8722]], "relaxed_in": "r²SCAN", "starting_structure": "a calculated one from the Open Quantum Materials Database"}, "values": {"unscreened_plasma_energy_of_free_electrons_eV": 4.16, "least_unscreened_plasma_energy_over_polarisations_eV": 2.43, "polarisation_of_plasmon_and_onset": "across c", "lowest_plasmon_eV": 19.13, "interband_onset_eV": null, "reflectance_percent": {"450 nm": 44, "550 nm": 48, "633 nm": 46, "650 nm": 46}, "permittivity_at_633_nm": {"ε1": 4.7, "ε2": 14}, "dip_in_reflectance": {"wavelength_nm": 480, "reflectance_percent": 41}, "interband_ε2": {"0.5 eV": 33, "0.75 eV": 31, "1 eV": 28, "1.25 eV": 23, "1.5 eV": 14, "2 eV": 14, "3 eV": 12, "5 eV": 9.1}, "colour_CIELAB": {"L*": 74, "a*": 0, "b*": 3, "C*": 3}, "sunlight_absorbed_by_an_opaque_piece_percent": 48, "daylight_through_a_10_nm_film_percent": 30, "width_of_hyperbolic_range_eV": 0.0, "absorption_of_a_small_sphere_in_water_um2_per_um3": {"400 to 700 nm": 16, "700 to 1350 nm": 7.5}, "mean_interband_ε2_from_800_to_2500_nm": 25}, "ground_state": {"method": "r²SCAN", "program": "dft", "energy_above_hull_meV_per_atom": 0, "magnetic_order": "none"}, "notes_on_the_results": {"notes": ["The free electrons' plasma energy is 4.16 eV (4.8 across c and 2.4 along c). The plasmon is given for light polarised across c, where the crystal conducts best. That polarisation's ε₁ first rises through zero at 1.38 eV, but with an ε₂ of 11 that is too damped to count as a plasmon. The lowest zero that is sharp, or has little loss, is the plasmon at 19.13 eV.", "For light polarised across c, the ε₂ of the transitions between bands is already over 1 at 0.3 eV, the lowest energy that is looked at, so no onset is given. A clear window, in which it stays under 1 just above the plasmon, is looked for only where the plasmon lies under 5 eV.", "At 633 nm, by axis, ε is 8.6 + 14i across c and −3.1 + 15i along c. Depending on the polarisation, it reflects 42% across c and 53% along c, a contrast of 11 points.", "The absorption of a small sphere of it in water has no strong, clear peak between 0.5 and 5 eV, but rises to 45 μm² per μm³ by 5 eV. The sphere's plasmon needs ε₁ near −3.5 and a small ε₂.", "From 1.39 eV to 2.39 eV, ε₁ is negative for one polarisation and positive for another, and that is the widest of several such stretches. But to count as hyperbolic it has to be larger in size than ε₂ in both, and no such range is 0.05 eV wide. Within that stretch it comes nearest at 1.54 eV, where ε is 4.6 + 11i across c and −8.9 + 21i along c."]}, "run_times": {"this_property": ["r²SCAN single point with independent-particle optics (10 atoms, 384 k-points, 81 empty bands, k·p interpolation between the k-points): 17 min on 4 vCPUs (AMD EPYC)."]}}